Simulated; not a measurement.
{"formula": "LaTaO4", "space_group": "P2_1/c", "property": "Seebeck coefficient against doping and temperature", "of": {"carriers": "electrons"}, "method": {"name": "Boltzmann equation at a constant relaxation time, on r²SCAN's bands with spin–orbit coupling", "program": "The DFT code and BoltzTraP2 26.3.1"}, "notes": ["BoltzTraP2 interpolated the bands from 224 k-points that symmetry leaves distinct, and misses further points near the edges by about 2 meV.", "Each mass is that of one parabolic band with as many electrons and the same conductivity or Seebeck coefficient.", "The values without an axis are for grains of all orientations side by side. In so low a symmetry the axes are the conductivity's principal ones, which are found anew at each doping and temperature.", "While one sign of carrier conducts, the coefficient depends on how the relaxation time changes with energy, and not on its length. The second set of values has scattering in proportion to the density of states, which in doped crystals missed measurements by more, nearly always falling short, and sometimes had the wrong sign.", "The highest power factor is sought among the dopings of 10¹⁷ to 10²¹ per cm³ that give the coefficient the carriers' own sign, and leave the Fermi level within 0.5 eV of the gap.", "Doping only moves the Fermi level in the static crystal's bands, which is crude at 10²¹ per cm³. Phonon drag and polarons are left out, and whether the crystal can be so doped or so heated isn't calculated.", "The remaining notes are on the crystal's structure and ground state.", "In a wide-gap oxide of Ti, V, Nb, Ta, Mo or W, the gap in r²SCAN is typically 0 to 15% below the measured edge of absorption, by our tests."], "caution": "Some of these results are doubtful; see the notes after them.", "values": {"net_doping_per_cm3": [1e+18, 1e+19, 1e+20, 1e+21], "seebeck_coefficient_microvolt_per_K": {"300 K": [-634, -437, -252, -90], "600 K": [-726, -528, -331, -142], "900 K": [-765, -567, -369, -174]}, "seebeck_coefficient_with_scattering_by_density_of_states_microvolt_per_K": {"300 K": [-516, -322, -154, -74], "600 K": [-663, -465, -276, -125], "900 K": [-730, -532, -337, -160]}, "seebeck_coefficient_by_axis_microvolt_per_K": {"best conducting": {"300 K": [-644, -448, -261, -95], "600 K": [-735, -536, -339, -149], "900 K": [-773, -574, -376, -180]}, "second": {"300 K": [-593, -396, -213, -54], "600 K": [-675, -477, -280, -85], "900 K": [-707, -508, -310, -156]}, "third": {"300 K": [-621, -425, -240, -76], "600 K": [-709, -511, -314, -126], "900 K": [-747, -548, -351, -109]}}, "conductivity_over_relaxation_time_1e18_per_ohm_m_s": {"300 K": [0.022, 0.22, 2.1, 19], "600 K": [0.019, 0.19, 1.9, 18], "900 K": [0.018, 0.18, 1.8, 17]}, "conductivity_over_relaxation_time_by_axis_1e18_per_ohm_m_s": {"best conducting": {"300 K": [0.049, 0.49, 4.9, 47], "600 K": [0.047, 0.47, 4.6, 45], "900 K": [0.044, 0.44, 4.4, 43]}, "second": {"300 K": [0.01, 0.1, 0.92, 5.6], "600 K": [0.0063, 0.063, 0.6, 4.3], "900 K": [0.0045, 0.045, 0.44, 3.6]}, "third": {"300 K": [0.0061, 0.061, 0.59, 4.6], "600 K": [0.0048, 0.048, 0.47, 4.0], "900 K": [0.0041, 0.041, 0.4, 3.3]}}, "fermi_level_above_the_conduction_band_bottom_eV": {"300 K": [-0.11, -0.05, 0.01, 0.12], "600 K": [-0.3, -0.18, -0.06, 0.1], "900 K": [-0.5, -0.32, -0.14, 0.07]}, "conductivity_mass_in_electron_masses": {"300 K": [1.3, 1.3, 1.3, 1.5], "600 K": [1.5, 1.5, 1.5, 1.6], "900 K": [1.6, 1.6, 1.6, 1.7]}, "seebeck_mass_in_electron_masses": {"300 K": [3.0, 3.0, 3.2, 3.2], "600 K": [3.0, 3.0, 3.0, 2.8], "900 K": [2.7, 2.7, 2.7, 2.5]}, "highest_power_factor_over_relaxation_time_1e10_W_per_m_K2_s": {"300 K": 19, "600 K": 37, "900 K": 50}, "doping_at_that_power_factor_per_cm3": {"300 K": 4e+20, "600 K": 7e+20, "900 K": 1e+21}, "seebeck_coefficient_at_that_power_factor_microvolt_per_K": {"300 K": -148, "600 K": -170, "900 K": -177}, "gap_of_these_bands_eV": 3.93}, "structure": {"cell": {"a": 7.67, "b": 5.576, "c": 7.822, "beta": 101.4}, "sites": [["La", "4e", 0.1552, 0.2275, 0.4027], ["Ta", "4e", 0.3329, 0.7344, 0.197], ["O", "4e", 0.1183, 0.5171, 0.1686], ["O", "4e", 0.1649, -0.01, 0.1368], ["O", "4e", 0.332, 0.6662, 0.9479], ["O", "4e", 0.4474, 0.083, 0.7894]], "relaxed_in": "r²SCAN", "starting_structure": "a measured one from the Crystallography Open Database"}, "ground_state": {"method": "r²SCAN", "program": "dft", "energy_above_hull_meV_per_atom": 0, "magnetic_order": "none"}, "notes_on_the_results": {"notes": ["The bands have a gap of 3.93 eV, against a gap of 3.98 eV without spin–orbit coupling. r²SCAN puts empty f bands too low and filled ones too high, so these results would be unreliable if the narrow f bands of La lay near a band edge, which this calculation doesn't tell.", "Within 0.3 eV of their bottom, the conduction bands have minima at Γ (one valley) and at the zone-boundary point k = (0.5, 0.5, 0) (one valley, shared by 2 bands, 0.04 eV higher). Here k is in the reciprocal axes of the conventional cell. Valleys with a barrier of under 15 meV between them count as one."], "on_the_method": {"known_error": "In our only tests with gaps over 1 eV in r²SCAN, on three oxides and TiCoSb, whose gaps reach 2.2 eV, it fell short of all 14 measured coefficients, typically by a third."}}, "run_times": {"this_property": ["r²SCAN+SOC single point with band energies, 4 runs (24 atoms, 32 k-points): from 25 s (bands at 15 k-points) to 79 s (bands at 105 k-points) on 16 vCPUs (AMD EPYC), summing to 3.6 min.", "BoltzTraP2, band interpolation and Boltzmann transport (24 atoms, 24 bands, 224 irreducible k-points): 6 s on 4 vCPUs (Intel Xeon).", "BoltzTraP2, band interpolation and search for valleys (24 atoms, 24 bands, 224 irreducible k-points): 3 s on 4 vCPUs (Intel Xeon).", "Together these used 58 vCPU-minutes."]}}